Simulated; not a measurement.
{"formula": "CdAlSbS", "space_group": "R3m", "property": "spin–orbit splittings at the band edges", "method": {"name": "r²SCAN with spin–orbit coupling", "program": "dft", "known_error": "In our tests on 11 semiconductors with no atom heavier than tellurium, r²SCAN's split-off energies were typically 5% under the measured ones (in Carrier and Wei, arXiv:cond-mat/0403409), while its gaps are usually too narrow, and its spin splittings have had only one test against measurement (Sakano et al., arXiv:1205.3005)."}, "notes": ["The bands, and so the gap, were made self-consistent with spin–orbit coupling, with no atom moved.", "The remaining notes are on the crystal's structure and ground state.", "Without spin–orbit coupling, a narrow gap in r²SCAN+rVV10 of a compound of Sb, Te, Hg or Tl can be too wide as well as too narrow.", "With spin–orbit coupling a gap in r²SCAN+rVV10 is usually too narrow, so it needn't be nearer the real one than the gap without."], "caution": "Some of these results are doubtful; see the notes after them.", "values": {"r²SCAN_gap_without_the_coupling_eV": 0.69, "r²SCAN_gap_with_the_coupling_eV": 0.49, "valence_top_at": "Γ", "conduction_bottom_at": "Γ", "valence_spin_splitting_meV": 0, "valence_spin_splitting_coefficient_α_eV_Å": "under 0.05", "conduction_spin_splitting_meV": 1, "conduction_spin_splitting_coefficient_α_eV_Å": 0.16}, "structure": {"cell": {"a": 4.265, "c": 20.565}, "sites": [["Cd", "3a", 0, 0, 0], ["Al", "3a", 0, 0, 0.4884], ["Sb", "3a", 0, 0, 0.8658], ["S", "3a", 0, 0, 0.3772]], "relaxed_in": "r²SCAN+rVV10", "starting_structure": "a calculated one, made by putting other elements into a structure from the Materials Project or the Crystallography Open Database and relaxing it with the learned potential PET-OMat"}, "ground_state": {"method": "r²SCAN+rVV10", "program": "dft", "energy_above_hull_meV_per_atom": 36, "magnetic_order": "none"}, "notes_on_the_results": {"notes": ["r²SCAN's gap with the coupling, 0.49 eV, is well under HSE06's with spin–orbit coupling, 0.84, which can make the spin splittings many times too large.", "Without the coupling, neither edge is a threefold level that lies clear of the other bands, so no split-off energy is given.", "Spins at the valence edge: the band's two branches lie within 1 meV of each other. Near Γ they have no splitting that is linear in k, or one with a coefficient under 0.05 eV Å.", "Spins at the conduction edge: the band's two branches lie 1.4 meV apart. The edge lies 0.004 Å⁻¹ from Γ, where time reversal makes them meet, and under 1 meV lower than the band there. Near Γ they part by 2αk, with a linear coefficient α of 0.16 eV Å across [0 0 1] and next to nothing along it. The spins circle round the point at right angles to k, in Rashba's pattern. Their component along any one axis makes up at most 50% of their squared length, with each direction of k weighted by its splitting squared. By the same measure, Rashba's pattern makes up 100%."]}, "run_times": {"this_property": ["r²SCAN single point, 2 runs (4 atoms): 3 s (108 k-points) and 6 s (392 k-points) on 4 vCPUs (AMD EPYC).", "r²SCAN single point with band energies, 4 runs (4 atoms, 242 k-points): from 6 s (bands at 15 k-points) to 14 s (bands at 150 k-points) on 4 vCPUs (AMD EPYC), summing to 32 s.", "r²SCAN+SOC single point with band energies (4 atoms, 196 k-points, with a search for the band edges over many further k-points): 16 s on 16 vCPUs (AMD EPYC).", "Together these used 7.0 vCPU-minutes."]}}